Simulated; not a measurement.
{"formula": "LiFe2Br8", "space_group": "P-1", "property": "orbital make-up of the electronic states", "method": {"name": "r²SCAN+U+rVV10 (U = 2.5 eV on Fe), with Löwdin's projections of the states", "program": "our DFT code", "known_error": "In our tests on eleven compounds of Cr to Ni, VASP's U, which acts on other orbitals than our DFT code's, gave the d states 1 to 9 points more of the valence edge, in one made the lowest empty state another band's, and moved the d states' centre up by up to 0.4 eV and the anion's p down by up to 0.6 in the five where those were compared, while another choice of orbitals often changes a share by 10 to 60% of itself."}, "notes": ["Our DFT code projects the states on free atoms' orbitals, made orthogonal by Löwdin's method, and our own script averages over energy, so counts and shares are approximate.", "A shell's centre is the mean energy of the middle 80% of its filled states, over all its element's atoms, and its marks are the means around their 10% and 90% points. Its count includes its share of the bonds, so a formally empty shell has one too.", "Energies are from the valence-band top, and states are counted down to −12 eV, or −17 for Br 4p. A shell may have gaps between its marks, so its centre is a mean and needn't be a level. Weight in a distant band can pull a mark far out, and the centre too.", "The U lowers the filled states of the shell that it acts on and raises the empty ones, so these figures depend on its size.", "The shares of the highest filled and the lowest empty state are means over any states that are degenerate with them. Those within 0.3 eV can differ, since a flatter band nearby can outweigh that state.", "The rest of the states lies in shells that aren't named, such as most elements' outer s, or in no orbital, as between the atoms. Most metals' empty p shells aren't projected on, so their neighbours' counts and shares take in part of that weight.", "These states are calculated without spin–orbit coupling, which would split Br 4p.", "The remaining notes are on the crystal's structure and ground state.", "In our tests on five chlorides and bromides, the gap in r²SCAN with a U was up to 1.5 eV too narrow.", "r²SCAN+U+rVV10 can choose the wrong magnetic order, or give one to a crystal that really has none."], "structure": {"cell": {"a": 6.329, "b": 6.693, "c": 7.933, "alpha": 91.32, "beta": 95.95, "gamma": 96.78}, "sites": [["Li", "1a", 0, 0, 0], ["Fe", "2i", 0.3441, 0.8202, 0.7476], ["Br", "2i", 0.1933, 0.634, 0.4942], ["Br", "2i", 0.2295, 0.6703, 0.989], ["Br", "2i", 0.2389, 0.1437, 0.7557], ["Br", "2i", 0.2891, 0.1663, 0.2697]], "relaxed_in": "r²SCAN+U+rVV10 (U = 2.5 eV on Fe)", "starting_structure": "a calculated one from the Alexandria database"}, "values": {"filled_shells": {"Fe 3d": {"electrons_per_atom": 6.0, "centre_eV": -5.38, "lower_mark_eV": -6.1, "upper_mark_eV": -1.4}, "Br 4p": {"electrons_per_atom": 5.4, "centre_eV": -1.52, "lower_mark_eV": -3.3, "upper_mark_eV": -0.3}}, "shares_within_0.3_eV_of_the_valence_band_top_percent": {"Br 4p": 95, "Fe 3d": 4, "the rest": 1}, "shares_within_0.3_eV_of_the_conduction_band_bottom_percent": {"Br 4p": 95, "Fe 3d": 3, "the rest": 2}, "shares_of_the_highest_filled_state_percent": {"Br 4p": 98, "Fe 3d": 2, "the rest": 1}, "shares_of_the_lowest_empty_state_percent": {"Br 4p": 95, "Fe 3d": 2, "the rest": 3}}, "ground_state": {"method": "r²SCAN+U+rVV10", "program": "our DFT code", "energy_above_hull_meV_per_atom": 93, "magnetic_order": "antiferromagnetic"}, "notes_on_the_results": {"notes": ["The remaining notes are on the crystal's structure and ground state.", "The crystal's relaxation began in space group C2/m with 11 atoms in the primitive cell, and didn't keep that symmetry."]}, "run_times": {"this_property": ["Our DFT code, r²SCAN+U+rVV10 single point with density of states (22 atoms, 4×4×4 k-mesh, 7×7×7 k-mesh for the density of states, spin-polarised): 2.5 min on 16 vCPUs (Intel Xeon)."]}}